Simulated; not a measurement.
{"material": "amorphous Si₈₉Al₁₁ oxynitride with 65% N", "nominal_atomic_percent": {"Al": 4.46, "N": 38.66, "O": 20.82, "Si": 36.06}, "how_its_cells_were_made": "The learned potential PET-MAD-S 1.6 cooled 6 melts of about 100 atoms (starting temperature 3600 to 4100 K) at 80 to 89 K/ps, with its pressure corrected to DFT's, to 45% of their starting temperature, and then to 300 K in a few ps. VASP, in r²SCAN+rVV10 without spin, then relaxed each glass's atoms and volume at 0 K. Springs kept the hot anions from pairing. So fast a quench leaves more disorder than a real glass has, and the composition may really crystallise or unmix.", "cells": 6, "density": {"method": "The volume that VASP's r²SCAN+rVV10 gave after the learned potential's quench.", "known_error": "It was 4% from the measured density (root mean square) in 45 oxide glasses and dense films.", "g_per_cm3": 2.93}, "thermal_conductivity": {"method": "Calculated by the harmonic theory of Allen and Feldman, in r²SCAN+rVV10 without spin, by our plane-wave PAW DFT code. That relaxed each cell's atoms again at its volume, to 0.003 eV/Å, and found its force constants by perturbation theory, at 500 eV and Γ. They were interpolated to 4×4×4 wavevectors, with the long-ranged forces of the Born charges. A mode's diffusivity sums its couplings to the others by the heat flux, and we gave that sum's delta function a Gaussian's standard deviation of 1.7 to 1.8 meV, which is four spacings of the lower half of the modes. The modes have Bose–Einstein statistics, and the structure is frozen at every temperature. Anharmonicity, the long free paths of sound waves, any electrons' heat and a film's interfaces are left out.", "known_error": "It usually reads low, and it failed its check on films. For about 55 bulk oxide glasses at room temperature, it gave a median 0.8 of the measured value, and 0.65 to 1.1 for eight in ten. About a quarter of those were measured as diffusivities, which we multiplied by our own heat capacities. For 19 oxide and nitride films the median was 0.8 too, but that range was 0.5 to 1.6, and it predicted the changes between one laboratory's films no better than assuming none. In–Zn and In–Ga–Zn oxides read 0.45 to 0.75, and no oxide of Hf or Zr could be checked. Other temperatures are nearly unchecked, and the cold values can be much lower still, as Si₃N₄'s was at 100 K.", "numerical_tests": "In tests on three to fourteen oxide cells each, other k-points, a higher cutoff or HSE06 moved the value at 300 K by under 2%. Twice the atoms moved Al₂O₃'s by 2%, and SiO₂'s by −1 ± 8%. VASP's force constants, with our own sum, agreed within 3% in two cells.", "cautions": ["Some of these results are doubtful; see the notes after them."], "at_300_k_w_per_m_k": 1.3, "its_standard_error_over_the_cells": 0.04, "by_cell_at_300_k_w_per_m_k": {"1": 1.36, "2": 1.34, "3": 1.36, "4": 1.33, "5": 1.27, "6": 1.13}, "thermal_diffusivity_at_300_k_mm2_per_s": 0.63, "by_temperature_w_per_m_k": {"100 K": 0.486, "150 K": 0.779, "200 K": 1.0, "250 K": 1.17, "300 K": 1.3, "400 K": 1.47, "500 K": 1.58, "600 K": 1.65}, "notes_on_the_results": {"cautions": ["In cells 1, 2, 3, 4 and 5, halving or doubling the Gaussian changes the value at 100 K by 13 to 18%."]}}, "minimum_thermal_conductivity": {"method": "Cahill and Pohl's formula, for comparison, with the speeds of sound from Voigt's averages of VASP's r²SCAN+rVV10 elastic constants. For those a learned potential proposed how the ions follow a strain.", "known_error": "For about 75 oxides and nitrides, the value at 300 K was a median 1.0 times the measured one, and 0.7 to 1.6 for eight in ten. Such cells' Young's moduli average about a fifth under the measured ones, so the speeds are probably a tenth low.", "longitudinal_and_transverse_speeds_km_per_s": [9.05, 5.25], "at_300_k_w_per_m_k": 1.5, "at_high_temperature_w_per_m_k": 2.2}, "thermodynamics": {"method": "Our harmonic sums over the same r²SCAN+rVV10 modes of our DFT code, at constant volume.", "known_error": "They weren't checked against measurements. They leave out anharmonicity, expansion, the glass transition and the configurational entropy.", "heat_capacity_j_per_g_k": {"100 K": 0.181, "150 K": 0.335, "200 K": 0.476, "250 K": 0.599, "300 K": 0.703, "400 K": 0.859, "500 K": 0.963, "600 K": 1.03}, "vibrational_entropy_at_300_k_j_per_k_and_mole_of_atoms": 10.9, "zero_point_energy_mev_per_atom": 108.0}, "vibrations": {"method": "Our sums over the same harmonic r²SCAN+rVV10 modes and Allen–Feldman diffusivities of our DFT code, with the cells pooled. A participation ratio is 1 where all atoms share a mode's energy equally.", "known_error": "They weren't checked against measurements. In four cells of various glasses, VASP's wavenumbers agreed within about 5 cm⁻¹ (root mean square). So small a cell describes the lowest band poorly, and overstates a localised mode's participation ratio.", "columns": ["per cent of the modes", "their mean diffusivity in mm²/s", "per cent of the conductivity at 300 K", "their mean participation ratio at Γ", "per cent of the infrared intensity at Γ, by the Born charges of every cell"], "by_wavenumber_per_cm": {"0 to 100": [1.2, 2.207, 7.6, 0.22, 0.0], "100 to 200": [8.2, 0.934, 20.4, 0.47, 0.5], "200 to 300": [12.3, 0.76, 23.2, 0.47, 1.5], "300 to 400": [13.5, 0.663, 20.0, 0.49, 3.4], "400 to 500": [11.8, 0.535, 12.3, 0.48, 6.8], "500 to 600": [8.3, 0.463, 6.3, 0.43, 5.7], "600 to 700": [8.5, 0.377, 4.2, 0.36, 6.9], "700 to 800": [8.4, 0.24, 2.1, 0.31, 13.8], "800 to 900": [8.3, 0.211, 1.4, 0.23, 22.7], "900 to 1000": [7.9, 0.234, 1.2, 0.21, 19.2], "1000 to 1100": [6.2, 0.272, 0.8, 0.18, 11.8], "1100 to 1200": [4.1, 0.219, 0.3, 0.11, 5.8], "1200 to 1300": [1.3, 0.135, 0.0, 0.05, 1.7], "1300 to 1400": [0.1, 0.044, 0.0, 0.02, 0.3]}}, "dielectric_response": {"method": "Perturbation theory in r²SCAN+rVV10 by our DFT code, on a shifted 2×2×2 mesh, with the ions' part from the harmonic modes at Γ. One soft mode can dominate that part in a cell, so these are medians over every cell.", "known_error": "These weren't themselves checked against measurements. In 356 oxide cells both constants were a median 2% above those of a method in VASP, whose static constant erred by about 25% against measured oxides. That one was 1.6 to 1.8 times too high for five of nine films with much La or Zr, and only 0.4 to 0.6 of the four highest measured constants, those of Nb₂O₅, SrTa₂O₆, LaLuO₃ and a bismuth borate.", "electronic_dielectric_constant": 3.5, "static_dielectric_constant": 7.44, "mean_born_charges_e": {"Al": 2.85, "N": -2.31, "O": -1.97, "Si": 3.27}}, "run_times": ["r²SCAN+rVV10 relaxation, perturbation theory with a field and Allen–Feldman sums in our DFT code, 6 runs (99 to 101 atoms): 301 to 367 s each on 16 vCPUs (AMD EPYC)."]}